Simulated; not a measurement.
{"formula": "CuAlSnSe4", "space_group": "I-4", "property": "point defect", "of": {"defect": "Mg on Cu's site"}, "method": {"name": "HSE06 supercell at one k-point, with the atoms held where r²SCAN+rVV10 left them after a search in PBEsol, and corrected for its size", "program": "VASP 6.6.1, with our DFT code for the band gap and the permittivities, and pydefect 0.10.1 for the correction"}, "notes": ["Charges from +1 to −1 were calculated, in a supercell of 56 atoms whose images lie 11.1 Å apart. There, at one mean-value k-point, away from Γ, VASP relaxed eleven defect structures with PBEsol, and then, with r²SCAN+rVV10, the best at each charge that the defect held. A relaxation stops, often at its first step in the second functional, once it is predicted to gain under 4 meV more in the first or 8 meV in the second, and that gain is counted. One that runs out of steps may have up to 50 meV left. The size correction (after Kumagai and Oba) uses a static permittivity of 10.0 to 11.6 by axis.", "This Mg has its usual valence at a charge of +1, so at −1 the last electrons may be trapped on the host's atoms beside it, or lie in its own 3s shell. Only the nearest neighbours are listed, so longer bonds may be left out.", "The remaining notes are on the crystal's structure and ground state.", "r²SCAN+rVV10 puts Cu's and Ag's filled d levels too high, so such a compound's gap is typically 0.6 to 1.1 eV too narrow, and can close."], "caution": "Some of these results are doubtful; see the notes after them.", "structure": {"cell": {"a": 5.561, "c": 11.12}, "sites": [["Cu", "2a", 0, 0, 0], ["Al", "2b", 0, 0, 0.5], ["Sn", "2c", 0, 0.5, 0.25], ["Se", "8g", 0.2257, 0.2719, 0.6244]], "relaxed_in": "r²SCAN+rVV10", "starting_structure": "a calculated one from the Materials Project"}, "values": {"host_band_gap_eV": 1.59, "stable_charges": [1, -1], "further_charges_may_be_stable": true, "transition_levels": [{"charges": "+1/-1", "above_valence_band_eV": 1.48, "below_conduction_band_eV": 0.1}]}, "ground_state": {"method": "r²SCAN+rVV10", "program": "our DFT code", "energy_above_hull_meV_per_atom": 11, "magnetic_order": "none"}, "notes_on_the_results": {"notes": ["VASP then ran HSE06 on three of the defect's structures and on the perfect cell, with the atoms held. Those are the states that were stable in r²SCAN or might become so, and the hybrid hasn't tested any other charge. The valence-band top is the perfect cell's highest level, moved by r²SCAN's step from its k-point to the true top, and the gap of 1.6 eV is HSE06's by our DFT code. These values leave out spin–orbit coupling, which narrows the ground state's gap by 0.04 eV.", "As the Fermi level rises through the gap, the defect's charge goes from +1 to −1. (+1/−1) lies 1.48 eV above the valence-band top and 0.10 eV below the conduction-band bottom. It takes more than one electron at once, but there the charge 0 lies 0.08 eV higher by a hydrogen-like estimate, so near that a negative U isn't shown.", "Counting from the valence-band top, the study from r²SCAN+rVV10's energies, in the same gap, has (+1/−1) at 1.38 eV.", "At a charge of +1, it has 4 Se at 2.55 Å, where Cu had 4 Se at 2.42 Å. At a charge of −1, it has 4 Se at 2.50 to 2.57 Å, where Cu had 4 Se at 2.42 Å.", "The level (+1/−1) lies so near the conduction-band bottom that the charge −1 may not be stable."], "on_the_method": {"known_error": "Twenty donors' levels were 0.13 eV from measured ones on average, but the eight deeper than 0.1 eV were 0.3 off and the worst 1.2."}}, "run_times": {"this_property": ["Our DFT code, r²SCAN single point, 2 runs (7 atoms): 9 s (4×4×4 k-mesh) and 14 s (245 k-points) on 4 vCPUs (AMD EPYC).", "Our DFT code, r²SCAN single point with band energies, 2 runs (7 atoms, 128 k-points): 9 s (bands at 3 k-points) and 23 s (bands at 126 k-points) on 4 vCPUs (AMD EPYC).", "Our DFT code, HSE06 single point with band energies (7 atoms, 5×5×5 k-mesh, bands at 2 k-points): 74 s on 16 vCPUs (Intel Xeon).", "Our DFT code, r²SCAN single point with band energies (7 atoms, 128 k-points, bands at 4 k-points): 13 s on 4 vCPUs (Intel Xeon).", "Our DFT code, r²SCAN DFPT Γ-point phonons, permittivity and Born charges with their ground state (7 atoms, 128 k-points, 432-point k-mesh for the density and further k-points of its own for the field's response): 2.2 min on 16 vCPUs (Intel Xeon).", "pydefect, finite-size charge corrections, 12 runs: 2 to 3 s each on 4 vCPUs (AMD EPYC), summing to 28 s.", "Its runs, timed or not, include those on the perfect crystal, and the semilocal search for the defect's structures."]}}